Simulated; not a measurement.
{"formula": "CsRbWS4", "space_group": "P2_1/m", "property": "Bader charges", "method": {"name": "r²SCAN+rVV10, with Bader's analysis of the density", "program": "our DFT code", "known_error": "In our tests on over 100 crystals, our DFT code's and VASP's mean charges of an element differed by 0.01 e in the median, and by about 0.3 e at most, in perchlorates, where our DFT code's match a calculation with all the electrons."}, "notes": ["Sites are numbered by element in the order of the structure's list, and are given only where an element's atoms differ by 0.05 e or more.", "A Bader charge is not an oxidation state: in a salt it's usually smaller, and in an alloy it also counts how the atoms share the space.", "Our own script averages the atoms' charges, and gives any maximum of the density on a bond between two like atoms of a non-metal or metalloid to those atoms.", "The values leave out spin–orbit coupling.", "The remaining notes are on the crystal's structure and ground state.", "The gap in r²SCAN+rVV10 is typically 20 to 30% too narrow, by our tests."], "structure": {"cell": {"a": 6.677, "b": 7.062, "c": 10.007, "beta": 111.05}, "sites": [["Cs", "2e", 0.1163, 0.25, 0.3883], ["Rb", "2e", 0.2972, 0.25, 0.9892], ["W", "2e", 0.6596, 0.25, 0.7727], ["S", "2e", 0.8137, 0.25, 0.0086], ["S", "2e", 0.9044, 0.25, 0.674], ["S", "4f", 0.4567, -0.001, 0.7049]], "relaxed_in": "r²SCAN+rVV10", "starting_structure": "a calculated one from the Alexandria database"}, "values": {"mean_charges_e": {"Cs": 0.84, "Rb": 0.83, "W": 1.82, "S": -0.87}, "charges_of_unlike_sites_e": {"S1": -0.93, "S2": -0.87, "S3": -0.84}, "mean_basin_volumes_Å3": {"Cs": 37.7, "Rb": 27.1, "W": 15.2, "S": 35.1}}, "ground_state": {"method": "r²SCAN+rVV10", "program": "our DFT code", "energy_above_hull_meV_per_atom": 5, "magnetic_order": "none"}, "run_times": {"this_property": ["Our DFT code, r²SCAN+rVV10 single point with Bader charges (14 atoms, 90 k-points): 7 s on 16 vCPUs (AMD EPYC)."]}}